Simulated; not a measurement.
{"formula": "BaNiS2", "space_group": "Cmcm", "property": "refractive index and optical absorption", "method": {"name": "r²SCAN by independent particles, moved to HSE06's gap, without excitons, local fields, phonons or spin–orbit coupling", "program": "dft"}, "notes": ["Optical spectrum by independent particles, in the DFT code with r²SCAN, without excitons, local fields, phonons or spin–orbit coupling. Every transition is moved up by 1.51 eV, which makes the least direct gap 1.66 eV, as in HSE06. That is also its band gap."], "caution": "Some of these results are doubtful; see the notes after them.", "values": {"refractive_index_at_589_nm": null, "onset_of_direct_absorption_at_1_per_μm_eV": null}, "structure": {"cell": {"a": 6.734, "b": 10.799, "c": 5.276}, "sites": [["Ba", "4c", 0, 0.3482, 0.25], ["Ni", "4a", 0, 0, 0], ["S", "8g", 0.2236, 0.0897, 0.25]], "relaxed_in": "r²SCAN", "starting_structure": "a calculated one from the Alexandria database"}, "ground_state": {"method": "r²SCAN", "program": "dft", "energy_above_hull_meV_per_atom": 23, "magnetic_order": "none"}, "notes_on_the_results": {"notes": ["The unshifted direct gap is under 0.15 eV. The dipoles grow as one over that gap, and a shift doesn't shrink them, so the absorption near the edge can be far too high. So none of the figures in these notes is given as a value.", "The transition across r²SCAN's least direct gap, at Γ, is forbidden or nearly so: its Kane energy 2|p|²/m is under 0.01 eV. The first one at that point whose mean Kane energy is 1 eV or more lies 2.16 eV higher.", "Averaged over polarisations, absorption reaches 1 per μm (10⁴ cm⁻¹) at 2.29 eV, which is 0.64 eV above the band gap of 1.66 eV, and 10 per μm at 2.95 eV. At 589 nm (2.10 eV) it is 0.43 per μm. Direct absorption that is under 1 per μm, but can still matter in a thick piece, begins at the least direct gap of 1.66 eV.", "Some polarisation reaches 1 per μm at 2.17 eV, and at 2.55 eV all of them do, a spread of 0.37 eV. By axis, it is first reached at 2.50 eV along a, 2.17 eV along b and 2.55 eV along c.", "Up to 9 eV, the mean ε₂, smoothed by 0.1 eV, has peaks of 6.0 at 3.2 eV, 4.4 at 4.8 eV and 6.8 at 6.8 eV.", "With the ions held, the mean permittivity is 5.98 in the static limit, for a long-wave index of 2.45 and a birefringence of 0.348. At 589 nm the mean refractive index is 2.70 (2.72 along a, 2.42 along b and 2.94 along c), with a birefringence of 0.517. That photon's energy lies above the direct gap, so the index there is the real part of a complex one, and can change fast with the wavelength. The mean index rises by 0.3335 from 656 to 486 nm, for an Abbe number of 5.1, which doesn't count, since the crystal absorbs at or near those wavelengths.", "Sunlight (AM1.5G) offers 23.8 mA/cm² above the band gap of 1.66 eV, of which a film 500 nm thick on a mirror, with no reflection at its front, absorbs 12.1. With only the radiative loss of a perfect absorber with that gap, the film's efficiency would be 15.0%.", "The shift exceeds the gap that it corrects, so the strength of the absorption near the edge is uncertain.", "The remaining notes are on the crystal's structure and ground state.", "In r²SCAN, a gap as narrow as this crystal's is often half the real one, or less."], "on_the_method": {"known_error": "Our tests don't cover a spectrum that fails its checks."}}, "run_times": {"this_property": ["HSE06 single point with band energies (8 atoms, 105 k-points, bands at 3 k-points): 15 s on 16 vCPUs (AMD EPYC).", "r²SCAN single point with independent-particle optics (8 atoms, 160 k-points, 80-point k-mesh for the optics, 96 bands, k·p interpolation between the k-points): 50 s on 4 vCPUs (Intel Xeon).", "r²SCAN single point with independent-particle optics (8 atoms, 160 k-points, 1 k-point for the optics, 31 empty bands): 11 s on 4 vCPUs (AMD EPYC).", "Together these used 8.1 vCPU-minutes."]}}